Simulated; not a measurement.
{"series": "Li at the interfaces of Cu (fcc)", "what_changes": "the other material or the faces that meet", "about": "These values are gathered from the members' own records, and the series may have further members that aren't given here. A pair of members is compared in the methods that have both. The methods disagree on it if two put it in opposite orders, each by more than any stated margin, and it's otherwise too close to tell if one is within that margin. Signs are counted likewise. A percentage is null where the mean size is within the margin. Agreement between methods doesn't show that they're right.", "quantities": [{"quantity": "segregation energy, in eV: the guest's lowest form at the interface less its lowest in the bulk, so negative where it's bound", "methods_and_checks": ["r²SCAN relaxations, from a learned potential's search, with the other methods as single points on those structures, scaled to their own lattices. They're at 0 K, with one guest in a small periodic cell. In our tests on 6 cases at interfaces, twice the area moved the lowest segregation energy by 0.04 eV on average (8% of the mean size, and at most 0.11 eV), and the change in the work of separation by 0.07 eV on average (8% of the mean size, and at most 0.18 eV). Harder searches on other potentials found a form over 0.05 eV lower, in the bulk or at the interface, in none of 20 random cases, and on the faces in 4 of 20. None of those tests had a compound wire or SiO2. Too few measurements could be compared to pass or fail our segregation energies at interfaces. Against the only one, a loosely measured enthalpy at Al's interface with Al₂O₃, r²SCAN bound the guest too weakly, by 57% of the measured size."], "members": [{"member": "coincidence interface of Cu(111) with N-terminated TiN(111)", "r²SCAN": -1.12, "PBEsol": -1.02, "RPBE": -1.1}, {"member": "coincidence interface of Cu(111) with Ru(0001)", "r²SCAN": -0.15, "PBEsol": -0.13, "RPBE": -0.11}], "agreement": {"margin": 0.05, "all methods": {"on_each_member's_sign": {"agree": 2, "disagree": 0}, "on_each_pair's_order": {"agree": 1, "disagree": 0}}, "PBEsol against r²SCAN": {"on_each_member's_sign": {"agree": 2, "disagree": 0}, "on_each_pair's_order": {"agree": 1, "disagree": 0}, "mean_difference": 0.06, "mean_absolute_difference_as_percent_of_the_mean_size": 9.4, "mean_absolute_difference_in_changes_between_members_as_percent_of_their_mean_size": 8.2}, "RPBE against r²SCAN": {"on_each_member's_sign": {"agree": 2, "disagree": 0}, "on_each_pair's_order": {"agree": 1, "disagree": 0}, "mean_difference": 0.03, "mean_absolute_difference_as_percent_of_the_mean_size": 4.7, "mean_absolute_difference_in_changes_between_members_as_percent_of_their_mean_size": 2.1}}}, {"quantity": "change in the ideal work of separation, in eV for each guest, when the interface is parted into two free faces, with the guest on the face of the wire", "methods_and_checks": ["r²SCAN relaxations, from a learned potential's search, with the other methods as single points on those structures, scaled to their own lattices. They're at 0 K, with one guest in a small periodic cell. In our tests on 6 cases at interfaces, twice the area moved the lowest segregation energy by 0.04 eV on average (8% of the mean size, and at most 0.11 eV), and the change in the work of separation by 0.07 eV on average (8% of the mean size, and at most 0.18 eV). Harder searches on other potentials found a form over 0.05 eV lower, in the bulk or at the interface, in none of 20 random cases, and on the faces in 4 of 20. None of those tests had a compound wire or SiO2. This sort missed its lab check, of the sign of a guest's effect on adhesion. With the guest in the lowest form that counted on either face, r²SCAN (in some cases r²SCAN+rVV10) had the right sign in 12 of 13 cases where it lowers a measured adhesion, and in 6 of 11 where it raises one (3 of 11 before we found values on oxides' faces unsound, and stopped counting them). With the guest kept on the wire's face those were 9 of 13 and 9 of 11. Most of the measurements are loose, and a bare face can be far more reactive than a real one."], "members": [{"member": "coincidence interface of Cu(111) with N-terminated TiN(111)", "r²SCAN": 0.32, "PBEsol": 0.25, "RPBE": 0.73}, {"member": "coincidence interface of Cu(111) with Ru(0001)", "note": "The clean Cu parts more easily within itself, so this isn't where the joint would break, and its own atoms may also gain by staying on the other face.", "r²SCAN": -0.65, "PBEsol": -0.64, "RPBE": -0.26}], "agreement": {"margin": 0.05, "all methods": {"on_each_member's_sign": {"agree": 2, "disagree": 0}, "on_each_pair's_order": {"agree": 1, "disagree": 0}}, "PBEsol against r²SCAN": {"on_each_member's_sign": {"agree": 2, "disagree": 0}, "on_each_pair's_order": {"agree": 1, "disagree": 0}, "mean_difference": -0.03, "mean_absolute_difference_as_percent_of_the_mean_size": 8.2, "mean_absolute_difference_in_changes_between_members_as_percent_of_their_mean_size": 8.2}, "RPBE against r²SCAN": {"on_each_member's_sign": {"agree": 2, "disagree": 0}, "on_each_pair's_order": {"agree": 1, "disagree": 0}, "mean_difference": 0.4, "mean_absolute_difference_as_percent_of_the_mean_size": 82.5, "mean_absolute_difference_in_changes_between_members_as_percent_of_their_mean_size": 2.1}}}, {"quantity": "change in the ideal work of separation, in eV for each guest, when the interface is parted into two free faces, with the guest on the face of the other material", "methods_and_checks": ["r²SCAN relaxations, from a learned potential's search, with the other methods as single points on those structures, scaled to their own lattices. They're at 0 K, with one guest in a small periodic cell. In our tests on 6 cases at interfaces, twice the area moved the lowest segregation energy by 0.04 eV on average (8% of the mean size, and at most 0.11 eV), and the change in the work of separation by 0.07 eV on average (8% of the mean size, and at most 0.18 eV). Harder searches on other potentials found a form over 0.05 eV lower, in the bulk or at the interface, in none of 20 random cases, and on the faces in 4 of 20. None of those tests had a compound wire or SiO2. This sort missed its lab check, of the sign of a guest's effect on adhesion. With the guest in the lowest form that counted on either face, r²SCAN (in some cases r²SCAN+rVV10) had the right sign in 12 of 13 cases where it lowers a measured adhesion, and in 6 of 11 where it raises one (3 of 11 before we found values on oxides' faces unsound, and stopped counting them). With the guest kept on the wire's face those were 9 of 13 and 9 of 11. Most of the measurements are loose, and a bare face can be far more reactive than a real one."], "members": [{"member": "coincidence interface of Cu(111) with N-terminated TiN(111)", "r²SCAN": -1.92, "RPBE": -1.24}, {"member": "coincidence interface of Cu(111) with Ru(0001)", "note": "The clean Cu parts more easily within itself, so this isn't where the joint would break, and its own atoms may also gain by staying on the other face.", "r²SCAN": -0.91, "PBEsol": -0.92, "RPBE": -0.55}]}]}